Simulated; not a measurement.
{"formula": "B3N3H6Cl6", "space_group": "Pnma", "property": "orbital make-up of the electronic states", "method": {"name": "r²SCAN+rVV10, with Löwdin's projections of the states", "program": "our DFT code", "known_error": "In our tests on 61 crystals, our DFT code and VASP agreed within 0.05 eV on a centre and 1 point on a share nine times in ten, but another choice of orbitals often changes a share by 10 to 60% of itself, and typically moves a centre by 0.1 eV, or by 0.3 for an early metal's d and 0.7 for a metal's p."}, "notes": ["Our DFT code projects the states on free atoms' orbitals, made orthogonal by Löwdin's method, and our own script averages over energy, so counts and shares are approximate.", "A shell's centre is the mean energy of the middle 80% of its filled states, over all its element's atoms, and its marks are the means around their 10% and 90% points. Its count includes its share of the bonds, so a formally empty shell has one too.", "What a shell has below the lowest energy that is counted, as in the 2s bands of N, O and F, is left out, so its count can be short.", "Energies are from the valence-band top, and states are counted down to −12 eV. A shell may have gaps between its marks, so its centre is a mean and needn't be a level. Weight in a distant band can pull a mark far out, and the centre too.", "The shares of the highest filled and the lowest empty state are means over any states that are degenerate with them. Those within 0.3 eV can differ, since a flatter band nearby can outweigh that state.", "The remaining notes are on the crystal's structure and ground state.", "In a crystal of molecules, the gap in r²SCAN+rVV10 was typically 35 to 45% narrower than by G₀W₀ in our tests."], "caution": "Some of these results are doubtful; see the notes after them.", "structure": {"cell": {"a": 10.264, "b": 11.943, "c": 8.104}, "sites": [["B", "4c", 0.0394, 0.25, 0.2099], ["B", "8d", 0.1675, 0.1358, 0.9682], ["N", "4c", 0.2355, 0.25, 0.9234], ["N", "8d", 0.1136, 0.1434, 0.149], ["H", "4c", 0.2548, 0.25, 0.7996], ["H", "4c", 0.3266, 0.25, 0.9773], ["H", "8d", 0.055, 0.0747, 0.1671], ["H", "8d", 0.1907, 0.1302, 0.2274], ["Cl", "4c", 0.042, 0.25, 0.439], ["Cl", "4c", 0.3703, 0.25, 0.3665], ["Cl", "8d", 0.0354, 0.1059, 0.8212], ["Cl", "8d", 0.2077, 0.5239, 0.4669]], "relaxed_in": "r²SCAN+rVV10", "starting_structure": "a measured one from the Crystallography Open Database"}, "values": {"filled_shells": {"B 2p": {"electrons_per_atom": 1.3, "centre_eV": -4.35, "lower_mark_eV": -7.4, "upper_mark_eV": -2.4}, "N 2p": {"electrons_per_atom": 4.1, "centre_eV": -6.09, "lower_mark_eV": -8.0, "upper_mark_eV": -2.5}, "H 1s": {"electrons_per_atom": 0.5, "centre_eV": -6.36, "lower_mark_eV": -8.0, "upper_mark_eV": -3.3}, "Cl 3p": {"electrons_per_atom": 5.3, "centre_eV": -1.51, "lower_mark_eV": -4.2, "upper_mark_eV": -0.3}}, "shares_within_0.3_eV_of_the_valence_band_top_percent": {"Cl 3p": 97, "N 2p": 2, "the rest": 1}, "shares_within_0.3_eV_of_the_conduction_band_bottom_percent": {"H 1s": 29, "B 2p": 15, "Cl 3p": 12, "N 2p": 2, "the rest": 42}, "shares_of_the_highest_filled_state_percent": {"Cl 3p": 98, "N 2p": 1}, "shares_of_the_lowest_empty_state_percent": {"H 1s": 46, "B 2p": 4, "N 2p": 3, "Cl 3p": 2, "the rest": 45}}, "ground_state": {"method": "r²SCAN+rVV10", "program": "our DFT code", "energy_above_hull_meV_per_atom": 16, "magnetic_order": "none"}, "notes_on_the_results": {"notes": ["The rest of the states lies in shells that aren't named, such as most elements' outer s, or in no orbital, as between the atoms. At the conduction-band bottom it is so large that the named shells are a poor description."]}, "run_times": {"this_property": ["Our DFT code, r²SCAN+rVV10 single point with density of states (72 atoms, 3×3×3 k-mesh, 210-point k-mesh for the density of states): 2.2 min on 16 vCPUs (Intel Xeon)."]}}